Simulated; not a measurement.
{"formula": "Li2CuTaS4", "space_group": "Pmn2_1", "property": "spin–orbit splittings at the band edges", "method": {"name": "r²SCAN with spin–orbit coupling", "program": "dft", "known_error": "In our tests on 11 semiconductors with no atom heavier than tellurium, r²SCAN's split-off energies were typically 5% under the measured ones (in Carrier and Wei, arXiv:cond-mat/0403409), while its gaps are usually too narrow, and its spin splittings have had only one test against measurement (Sakano et al., arXiv:1205.3005)."}, "notes": ["The bands, and so the gap, were made self-consistent with spin–orbit coupling, with no atom moved.", "Coordinates of k are in the reciprocal axes of the conventional cell.", "The remaining notes are on the crystal's structure and ground state.", "r²SCAN puts Cu's and Ag's filled d levels too high, so such a compound's gap is typically 0.6 to 1.1 eV too narrow, and can close."], "values": {"r²SCAN_gap_without_the_coupling_eV": 1.91, "r²SCAN_gap_with_the_coupling_eV": 1.86, "valence_top_at": "near k = (0.17, 0.5, 0)", "conduction_bottom_at": "near k = (0.02, 0.5, 0)", "valence_spin_splitting_meV": 47, "valence_spin_splitting_coefficient_α_eV_Å": 0.22, "conduction_spin_splitting_meV": 6, "conduction_spin_splitting_coefficient_α_eV_Å": 0.16}, "structure": {"cell": {"a": 7.598, "b": 6.832, "c": 6.351}, "sites": [["Li", "4b", 0.2495, 0.1688, 0], ["Cu", "2a", 0, 0.3426, 0.4969], ["Ta", "2a", 0, 0.6652, 0.002], ["S", "2a", 0, 0.3549, 0.1351], ["S", "2a", 0, 0.6529, 0.6439], ["S", "4b", 0.2496, 0.1765, 0.6113]], "relaxed_in": "r²SCAN", "starting_structure": "a calculated one from the Alexandria database"}, "ground_state": {"method": "r²SCAN", "program": "dft", "energy_above_hull_meV_per_atom": 41, "magnetic_order": "none"}, "notes_on_the_results": {"notes": ["Without the coupling, neither edge is a threefold level that lies clear of the other bands, so no split-off energy is given.", "Spins at the valence edge: the band's two branches lie 47 meV apart. The edge lies 0.138 Å⁻¹ from the zone-boundary point k = (0, 0.5, 0), where time reversal makes them meet, and 23 meV higher than the band there. Near that point they part by 2αk, with a linear coefficient α of 0.22 eV Å along [1 0 0] and next to nothing across it. The spins keep mostly to one axis, along [0 1 0]. Their component along it makes up 100% of their squared length, with each direction of k weighted by its splitting squared. Rashba's pattern makes up 52% of the spins' squared length, with the same weights.", "Spins at the conduction edge: the band's two branches lie 5.6 meV apart. The edge lies 0.017 Å⁻¹ from the zone-boundary point k = (0, 0.5, 0), where time reversal makes them meet, and 1.3 meV lower than the band there. Near that point they part by 2αk, with a linear coefficient α of 0.16 eV Å along [1 0 0] and next to nothing across it. The spins keep mostly to one axis, along [0 1 0]. Their component along it makes up 97% of their squared length, with each direction of k weighted by its splitting squared. Rashba's pattern makes up 67% of the spins' squared length, with the same weights."]}, "run_times": {"this_property": ["r²SCAN+SOC single point with band energies (16 atoms, 36 k-points, with a search for the band edges over many further k-points): 46 s on 16 vCPUs (Intel Xeon)."]}}